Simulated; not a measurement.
{"material": "amorphous Si₉₃Zr₇ oxynitride with 87% N", "nominal_atomic_percent": {"N": 50.66, "O": 7.57, "Si": 38.85, "Zr": 2.92}, "how_its_cells_were_made": "The learned potential PET-MAD-S 1.6 cooled 6 melts of about 101 atoms (starting temperature 3600 to 4000 K) at 79 to 87 K/ps, with its pressure corrected to DFT's, to 45% of their starting temperature, and then to 300 K in a few ps. VASP, in r²SCAN+rVV10 without spin, then relaxed each glass's atoms and volume at 0 K. Springs kept the hot anions from pairing. So fast a quench leaves more disorder than a real glass has, and the composition may really crystallise or unmix.", "cell": "Number 3 of 6. One cell's values scatter about the glass's.", "atoms_in_the_cell": {"N": 52, "O": 8, "Si": 40, "Zr": 3}, "structure": {"method": "A learned potential's quench, last relaxed in r²SCAN+rVV10 by our DFT code.", "cubic_cell_side_angstrom": 10.609, "positions_angstrom": {"N": [[0.49, 1.45, 9.32], [5.67, 3.35, 9.62], [7.94, 9.24, 2.63], [8.01, 1.32, 2.12], [4.99, 2.45, 4.25], [4.62, 5.42, 7.67], [7.51, 9.9, 10.23], [5.61, 2.33, 1.58], [9.81, 4.79, 2.63], [5.62, 7.95, 3.56], [5.53, 0.61, 9.73], [8.22, 9.15, 7.05], [3.32, 9.35, 4.4], [3.14, 3.87, 5.76], [5.82, 8.67, 8.53], [0.97, 2.58, 1.91], [8.08, 4.43, 8.61], [7.54, 3.56, 3.67], [7.73, 4.05, 0.88], [10.35, 0.27, 6.68], [2.06, 6.67, 8.9], [1.51, 4.96, 0.76], [9.35, 2.54, 6.96], [7.98, 6.83, 2.15], [10.35, 9.28, 9.04], [9.54, 6.08, 0.16], [5.7, 9.63, 5.87], [5.82, 8.02, 0.73], [6.42, 7.07, 6.67], [10.07, 2.42, 4.32], [8.31, 7.22, 8.95], [10.52, 8.18, 2.03], [2.98, 3.71, 8.86], [5.55, 5.3, 4.75], [10.33, 5.18, 8.17], [1.6, 4.86, 3.56], [5.86, 0.04, 3.35], [8.07, 0.51, 4.98], [9.49, 5.09, 5.54], [1.06, 7.57, 4.61], [4.15, 5.68, 10.29], [1.56, 10.13, 0.57], [3.35, 1.67, 0.06], [3.31, 6.58, 4.25], [10.47, 7.65, 6.95], [2.29, 1.57, 4.41], [0.81, 0.03, 3.23], [8.01, 1.82, 9.94], [1.92, 5.88, 6.53], [3.57, 7.9, 6.71], [3.53, 0.46, 2.35], [9.8, 10.45, 0.72]], "O": [[2.95, 7.19, 1.11], [3.73, 1.79, 6.77], [1.26, 2.64, 7.14], [7.07, 0.82, 7.48], [6.59, 3.93, 6.33], [4.0, 9.52, 10.58], [9.08, 7.65, 4.5], [5.01, 5.85, 2.18]], "Si": [[6.17, 3.7, 4.7], [9.05, 7.96, 2.93], [7.57, 0.17, 3.34], [7.41, 3.46, 9.84], [7.07, 0.66, 9.08], [4.64, 6.77, 0.87], [0.79, 6.4, 7.73], [2.68, 7.93, 5.19], [7.32, 7.93, 7.86], [5.18, 8.39, 6.97], [3.21, 6.42, 7.56], [4.93, 1.38, 2.83], [0.09, 1.68, 7.67], [0.35, 10.53, 10.0], [4.49, 4.48, 9.11], [2.5, 0.05, 3.66], [9.91, 9.27, 7.38], [9.24, 4.01, 4.11], [9.25, 4.25, 7.17], [9.42, 1.4, 5.62], [2.8, 3.08, 7.3], [3.58, 2.34, 5.2], [2.46, 6.03, 10.46], [0.82, 4.23, 2.18], [8.3, 0.62, 0.58], [8.69, 5.4, 1.43], [5.87, 5.48, 6.45], [5.11, 9.42, 4.28], [5.62, 9.44, 10.11], [5.02, 2.01, 10.53], [3.16, 0.08, 0.7], [7.22, 2.89, 2.05], [4.92, 6.41, 3.71], [6.71, 8.03, 2.21], [10.22, 6.93, 5.4], [0.38, 9.85, 1.81], [7.23, 10.32, 6.29], [0.82, 1.8, 3.44], [2.41, 5.16, 5.01], [9.05, 5.71, 9.22]], "Zr": [[1.58, 6.8, 2.73], [1.73, 2.8, 10.43], [9.11, 8.29, 10.52]]}}, "density": {"method": "The volume that VASP's r²SCAN+rVV10 gave after the learned potential's quench.", "known_error": "It was 4% from the measured density (root mean square) in 45 oxide glasses and dense films.", "g_per_cm3": 3.13}, "thermal_conductivity": {"method": "Calculated by the harmonic theory of Allen and Feldman, in r²SCAN+rVV10 without spin, by our plane-wave PAW DFT code. That relaxed the cell's atoms again at its volume, to 0.003 eV/Å, and found its force constants by perturbation theory, at 500 eV and Γ. They were interpolated to 4×4×4 wavevectors, with the long-ranged forces of the Born charges. A mode's diffusivity sums its couplings to the others by the heat flux, and we gave that sum's delta function a Gaussian's standard deviation of 1.7 meV, which is four spacings of the lower half of the modes. The modes have Bose–Einstein statistics, and the structure is frozen at every temperature. Anharmonicity, the long free paths of sound waves, any electrons' heat and a film's interfaces are left out.", "known_error": "It usually reads low, and it failed its check on films. For about 55 bulk oxide glasses at room temperature, it gave a median 0.8 of the measured value, and 0.65 to 1.1 for eight in ten. About a quarter of those were measured as diffusivities, which we multiplied by our own heat capacities. For 19 oxide and nitride films the median was 0.8 too, but that range was 0.5 to 1.6, and it predicted the changes between one laboratory's films no better than assuming none. In–Zn and In–Ga–Zn oxides read 0.45 to 0.75, and no oxide of Hf or Zr could be checked. Other temperatures are nearly unchecked, and the cold values can be much lower still, as Si₃N₄'s was at 100 K.", "cautions": ["Some of these results are doubtful; see the notes after them."], "at_300_k_w_per_m_k": 1.24, "along_x_y_and_z_at_300_k_w_per_m_k": [1.18, 1.18, 1.35], "by_temperature_w_per_m_k": {"100 K": 0.44, "150 K": 0.72, "200 K": 0.941, "250 K": 1.11, "300 K": 1.24, "400 K": 1.41, "500 K": 1.51, "600 K": 1.58}, "notes_on_the_results": {"cautions": ["In this cell, the Bragg reflections are near or over our limit for a glass, so there may be some crystalline order.", "In this cell, halving or doubling the Gaussian changes the value at 100 K by 15%."]}}, "dielectric_response": {"method": "Perturbation theory in r²SCAN+rVV10 by our DFT code, on a shifted 2×2×2 mesh, with the ions' part from the harmonic modes at Γ. One soft mode can dominate that part in a cell.", "known_error": "These weren't themselves checked against measurements. In 356 oxide cells both constants were a median 2% above those of a method in VASP, whose static constant erred by about 25% against measured oxides. That one was 1.6 to 1.8 times too high for five of nine films with much La or Zr, and only 0.4 to 0.6 of the four highest measured constants, those of Nb₂O₅, SrTa₂O₆, LaLuO₃ and a bismuth borate.", "electronic_dielectric_constant": 4.04, "static_dielectric_constant": 8.29, "mean_born_charges_e": {"N": -2.46, "O": -1.94, "Si": 3.26, "Zr": 4.33}}, "run_times": ["r²SCAN+rVV10 relaxation, perturbation theory with a field and Allen–Feldman sums in our DFT code (103 atoms): 482 s on 16 vCPUs (AMD EPYC)."]}